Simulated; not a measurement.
{"formula": "La2CrAl3", "space_group": "R-3m", "property": "Bader charges", "method": {"name": "r²SCAN, with Bader's analysis of the density", "program": "our DFT code", "known_error": "In our tests on over 100 crystals, our DFT code's and VASP's mean charges of an element differed by 0.01 e in the median, and by about 0.3 e at most, in perchlorates, where our DFT code's match a calculation with all the electrons."}, "notes": ["A Bader charge is not an oxidation state: in a salt it's usually smaller, and in an alloy it also counts how the atoms share the space.", "Our own script averages the atoms' charges, and gives any maximum of the density on a bond between two like atoms of a non-metal or metalloid to those atoms.", "Electrons between the atoms, as in an electride, count as an atom's unless the density has a maximum there.", "The remaining notes are on the crystal's structure and ground state.", "r²SCAN puts the magnetic metals Cr, Fe and Co too low in energy beside many of their compounds, so one that has been made can seem unstable, most of all where that element is among its competing phases.", "r²SCAN can give a metal moments that are too large, or that the real one lacks, and can choose the wrong order."], "structure": {"cell": {"a": 5.842, "c": 13.706}, "sites": [["La", "6c", 0, 0, 0.3793], ["Cr", "3a", 0, 0, 0], ["Al", "9d", 0.5, 0, 0.5]], "relaxed_in": "r²SCAN", "starting_structure": "a guess, made by putting other elements into a structure that a learned potential had relaxed, and scaling its cell"}, "values": {"mean_charges_e": {"La": 1.09, "Cr": -0.2, "Al": -0.66}, "mean_basin_volumes_Å3": {"La": 23.8, "Cr": 19.7, "Al": 22.6}}, "ground_state": {"method": "r²SCAN", "program": "our DFT code", "energy_above_hull_meV_per_atom": 29, "magnetic_order": "antiferromagnetic"}, "run_times": {"this_property": ["Our DFT code, r²SCAN single point with Bader charges (12 atoms, 392 k-points, spin-polarised): 26 s on 16 vCPUs (AMD EPYC)."]}}